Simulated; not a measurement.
{"formula": "CaTi(SO4)3", "space_group": "R3c", "property": "dielectric response", "method": {"name": "r²SCAN perturbation theory, at 0 K", "program": "dft", "known_error": "In our tests against measurements, in r²SCAN, electronic permittivities under 5, in transition metals' compounds, were typically 10% off (4 crystals), and static ones under 20 were 4% off (85, mostly measured at room temperature)."}, "notes": ["The indices and the reflectance, at normal incidence, hold well below the gap and above the vibrations, and the polarisability is by Clausius and Mossotti's relation. A single permittivity is a mean over directions, and the single index and the reflectance follow from the mean electronic permittivity. The principal indices are listed lowest first, and the birefringence is their spread.", "Tensors have x along a and y in the plane of a and b, and a Born tensor is that of the atom at its site's listed position, with a row for each direction of the field. An element's sites are numbered in the structure's order.", "The listed frequencies are harmonic, at Γ and transverse, with each degenerate set given once. Stability away from Γ wasn't calculated.", "The static permittivity is for a cell that keeps its shape, so it leaves out any part from a piezoelectric strain.", "The remaining notes are on the crystal's structure and ground state.", "The gap in r²SCAN is typically 20 to 30% too narrow, by our tests."], "values": {"static_permittivity": 12.7, "electronic_permittivity": 2.95, "ionic_permittivity": 9.72, "refractive_index": 1.72, "principal_refractive_indices": [1.715, 1.715, 1.726], "birefringence": 0.01, "reflectance_below_the_gap": 0.07, "electronic_polarisability_Å3_per_formula_unit": 23.4, "static_permittivity_tensor": [[12.1, 0, 0], [0, 12.1, 0], [0, 0, 13.7]], "electronic_permittivity_tensor": [[2.94, 0, 0], [0, 2.94, 0], [0, 0, 2.98]], "born_charges_e": [{"site": "Ca", "mean": 2.69, "tensor": [[2.78, 0.06, 0], [-0.06, 2.78, 0], [0, 0, 2.5]]}, {"site": "Ti", "mean": 6.13, "tensor": [[5.97, -0.98, 0], [0.98, 5.97, 0], [0, 0, 6.46]]}, {"site": "S", "mean": 4.47, "tensor": [[3.42, 0.15, -0.21], [-0.14, 5.46, 1.73], [-0.34, 1.59, 4.52]]}, {"site": "O1", "mean": -1.46, "tensor": [[-1.51, 0.41, 0.4], [0.37, -1.11, -0.27], [0.26, -0.29, -1.75]]}, {"site": "O2", "mean": -1.51, "tensor": [[-1.67, 0.56, -0.15], [0.6, -1.69, 0.51], [-0.24, 0.65, -1.18]]}, {"site": "O3", "mean": -2.28, "tensor": [[-1.11, 0.75, 0.44], [0.86, -3.79, -1.76], [0.58, -1.93, -1.95]]}, {"site": "O4", "mean": -2.15, "tensor": [[-1.11, -0.47, -0.51], [-0.68, -2.71, -1.92], [-0.69, -1.7, -2.63]]}], "infrared_active_frequencies_cm-1": [67, 91, 100, 117, 119, 123, 135, 143, 144, 148, 167, 184, 190, 201, 220, 260, 260, 262, 280, 290, 299, 330, 406, 434, 439, 451, 460, 466, 570, 577, 580, 590, 615, 616, 650, 651, 668, 891, 901, 908, 977, 1000, 1049, 1169, 1183, 1235, 1266, 1280, 1290], "permittivity_that_each_adds": [0.02, 0.01, 0.01, 0.01, 0.01, 0.01, 0.08, 0.05, 0.04, 0.06, 0.06, 0.18, 0.01, 1.45, 1.3, 0.71, 0.15, 2.46, 0.0, 1.0, 0.78, 0.32, 0.0, 0.01, 0.0, 0.0, 0.03, 0.0, 0.01, 0.01, 0.02, 0.0, 0.0, 0.0, 0.01, 0.0, 0.02, 0.13, 0.26, 0.33, 0.01, 0.02, 0.0, 0.04, 0.03, 0.0, 0.02, 0.05, 0.03], "other_optical_frequencies_cm-1": [82, 112, 151, 177, 207, 252, 325, 379, 441, 470, 586, 611, 669, 983, 1152, 1171, 1354], "highest_polar_longitudinal_frequency_cm-1": 1326}, "structure": {"cell": {"a": 8.645, "c": 23.01}, "sites": [["Ca", "6a", 0, 0, -0.0001], ["Ti", "6a", 0, 0, 0.2135], ["S", "18b", 0.0842, 0.3671, 0.282], ["O", "18b", 0.0292, 0.207, 0.5674], ["O", "18b", 0.0299, 0.2696, 0.9712], ["O", "18b", 0.1026, 0.21, 0.2629], ["O", "18b", 0.2201, 0.4518, 0.3302]], "relaxed_in": "r²SCAN", "starting_structure": "a calculated one from the Materials Project"}, "ground_state": {"method": "r²SCAN", "program": "dft", "energy_above_hull_meV_per_atom": 0, "magnetic_order": "none"}, "notes_on_the_results": {"notes": ["Of the 9.72 that the ions add to the mean permittivity, 2.46 comes from the vibration at 262 cm⁻¹ (kinetic energy 43% Ca, 42% O and 11% Ti), 1.45 from that at 201 cm⁻¹ (49% O and 43% Ti) and 1.30 from that at 220 cm⁻¹ (59% O and 37% Ti). The lowest vibration that adds 0.1 or more is at 184 cm⁻¹ (81% O), and adds 0.18. The polar vibrations' mean frequency, weighted by what each adds and taken over inverse squares, is 249 cm⁻¹. That leaves out those under 135 cm⁻¹, which together add only 0.07.", "The lowest optical vibration's kinetic energy is 85% O, and the highest one's 58% O and 42% S."]}, "run_times": {"this_property": ["r²SCAN DFPT Γ-point phonons, permittivity and Born charges with their ground state (34 atoms, 50 k-points, further k-points of its own for the field's response): 2.8 min on 16 vCPUs (AMD EPYC)."]}}